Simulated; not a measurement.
{"formula": "ZrNiAuIn", "space_group": "F-43m", "property": "plasma frequency and Fermi velocity", "method": {"name": "r²SCAN", "program": "The DFT code and BoltzTraP2 26.3.1", "known_error": "In our tests on 28 metals, its plasma frequencies missed the measured ones by 13% in the median and were mostly too high, most of all in the magnets Fe and FeSn, at 1.7 and 2.6 times the measured."}, "notes": ["BoltzTraP2 interpolated the bands from 104 irreducible k-points. The sums over the Fermi surface are at 300 K, without spin–orbit coupling. The plasma frequency is Drude's, unscreened. All electrons are taken to have one mean free path λ, which isn't calculated. Correlations that make electrons heavier are left out."], "values": {"plasma_frequency_eV": 4.82, "rms_fermi_velocity_1e5_m_per_s": 5.84, "resistivity_times_mean_free_path_1e-16_ohm_m2": 12.8}, "structure": {"cell": {"a": 6.545}, "sites": [["Zr", "4a", 0, 0, 0], ["Ni", "4c", 0.25, 0.25, 0.25], ["Au", "4d", 0.75, 0.75, 0.75], ["In", "4b", 0.5, 0.5, 0.5]], "relaxed_in": "r²SCAN", "starting_structure": "a calculated one from the Alexandria database"}, "ground_state": {"method": "r²SCAN", "program": "dft", "energy_above_hull_meV_per_atom": 102, "magnetic_order": "none"}, "notes_on_the_results": {"notes": ["On their own k-mesh, these sums have 0.46 states per eV and atom at the Fermi level."]}, "run_times": {"this_property": ["r²SCAN single point with band energies, 3 runs (4 atoms, 9×9×9 k-mesh): from 8 s (bands at 45 k-points) to 23 s (bands at 320 k-points) on 4 vCPUs (AMD EPYC), summing to 42 s.", "BoltzTraP2, band interpolation and Boltzmann transport, 2 runs (4 atoms, 3 bands): 7 s (104 irreducible k-points) and 8 s (45 irreducible k-points) on 4 vCPUs (AMD EPYC).", "Together these used 3.8 vCPU-minutes."]}}